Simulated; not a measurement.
{"formula": "Cs3Hg2PdF9", "space_group": "P-3m1", "property": "magnetic ordering temperature, exchange couplings and magnons", "method": {"name": "r²SCAN fit to collinear orders' energies, with a classical Monte Carlo", "program": "The DFT code and UppASD 6.0.2", "known_error": "On insulators in our tests, it came within a quarter of the measured ordering temperature for 8 of 17, and was mostly too high."}, "notes": ["These values belong to the calculated collinear order, which may well not be the real one, and another order would have others.", "The couplings are from the energies of collinear orders, with the relaxed crystal held. 6 runs were made, in cells of up to 30 atoms. The k-meshes have 18 to 36 points.", "The model leaves out anisotropy, which can hold a collinear order against a small gain.", "The Curie–Weiss temperature is much rougher than an ordering temperature, and can have the wrong sign where couplings compete.", "A coupling's neighbours are the number of such pairs that an atom of its first site has, on average.", "With the same couplings, quantum spins S would have mean-field and Curie–Weiss temperatures (S + 1)/S times as large as these classical ones.", "The values leave out spin–orbit coupling.", "The remaining notes are on the crystal's structure and ground state.", "r²SCAN can choose the wrong magnetic order, or give one to a crystal that really has none."], "caution": "Some of these results are doubtful; see the notes after them.", "values": {"neel_temperature_K": null, "mean_field_temperature_K": null, "curie_weiss_temperature_K": -164, "model_keeps_the_order": false, "magnon_bandwidth_meV": null, "mean_spins_with_what_they_induce_μB": {"Pd": 2.0}, "chief_couplings": [{"pair": "Pd–Pd", "distance_Å": 6.39, "neighbours": 6, "spins": "67% opposed", "J_meV": -7.05}]}, "structure": {"cell": {"a": 6.385, "c": 7.826}, "sites": [["Cs", "1a", 0, 0, 0], ["Cs", "2d", "1/3", "2/3", 0.3344], ["Hg", "2d", "1/3", "2/3", 0.826], ["Pd", "1b", 0, 0, 0.5], ["F", "3e", 0.5, 0, 0], ["F", "6i", 0.1615, 0.8385, 0.66]], "relaxed_in": "r²SCAN", "starting_structure": "a calculated one from the Alexandria database"}, "ground_state": {"method": "r²SCAN", "program": "dft", "energy_above_hull_meV_per_atom": 7, "magnetic_order": "antiferromagnetic"}, "notes_on_the_results": {"notes": ["They are fitted to E = −Σ J e·e over pairs of unit vectors, so a positive J favours parallel spins. There are 2 couplings, out to 7.8 Å, which take in those of longer bonds. Of the couplings, 1 is too small to tell from none, and taken as none. The fit misses the energies by 0.86 meV per spin, where those energies span 29 meV per spin. So large a misfit could hide weak couplings that matter, so the results are rough.", "All of one atom's couplings add up to: Pd +14.1 meV. In such a sum each counts as positive where it favours this order. In the model, parallel spins lie 28 meV per spin above this order, with the structure held.", "Cooled in UppASD, the model ends in a spiral or canted state, 3.5 meV per spin below this order. That gain is 33.3% of the cooled state's energy. In that state the Pd–Pd pairs at 6.39 Å that are parallel in this order have a mean cosine of −0.50, and the Pd–Pd pairs at 6.39 Å that are opposed in this order have a mean cosine of −0.50.", "In a classical Monte Carlo (UppASD) the cooled state orders at 25 K, against 82 K in mean field. Since that state isn't the collinear order that was calculated, neither of its temperatures is given as a value. In one direction its order has next to no stiffness, since its layers or chains are hardly coupled or since couplings cancel, and a lone layer or chain of such spins never quite orders. So the Monte Carlo's figure is only an estimate: the temperature at which the order spreads across the finite sample that was simulated, or across one of its layers. Whether and where the real crystal orders would depend on its anisotropy and on quantum fluctuations, which are left out.", "The remaining notes are on the crystal's structure and ground state.", "A non-collinear magnetic order, of which none was calculated, is likely to be lower.", "Without a U, the gap in r²SCAN of a compound with moments on an open d shell can be several times too narrow."]}, "run_times": {"this_property": ["r²SCAN single point, 6 runs (30 atoms, spin-polarised): from 11 s (36 k-points) to 16 s (18 k-points) on 16 vCPUs (Intel Xeon), summing to 79 s.", "UppASD, classical Heisenberg Monte Carlo temperature scan with the model's ground state (2 spins and 6 couplings per cell, supercells of some thousands of spins): 48 s on 16 vCPUs (Intel Xeon).", "Together these used 34 vCPU-minutes."]}}